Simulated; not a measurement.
{"fragment": "Ru(EtCp)(dmpd)", "formula": "RuC14H20", "covered_by": "dmpd*, 2 in the cell, or 1.2 a nm²", "abbreviations": {"dmpd": "2,4-dimethylpentadienyl, C7H11", "EtCp": "ethylcyclopentadienyl, C7H9"}, "face": "Ru(10-15)", "about": "Part of a network of reactions for the thermal atomic layer deposition of Ru on itself. The slab was cut from the crystal at rev-vdW-DF2's lattice (a = 2.711, c = 4.276 Å), and is 7.2 Å thick, with its lowest 50% of atoms held. It has narrow (0001) terraces, between steps of both close-packed sorts. In rev-vdW-DF2's tests of this slab with Cl, CO and an adatom, a finer k-mesh than the energies' moved an energy of adsorption by up to 0.01 eV (0.6%), a wider cell (where the site was the same) by 0.01 eV (0.6%), and more held layers by 0.13 eV (7.0%), where the percentages are of those energies' mean size.", "method": "Plane-wave PAW DFT in our DFT code. rev-vdW-DF2 made the structures and vibrations, from starts that learned potentials proposed, and r²SCAN+rVV10, optB88-vdW and RPBE are single points on those structures. optB88-vdW is close kin to rev-vdW-DF2, so their agreement shows little. RPBE has no dispersion, so it binds large fragments too weakly, to the slab and to each other. A star marks what is adsorbed. Energies are electronic, with no zero-point energy unless they say so. PET-MAD ran with D3 dispersion. The slab is Ru100, with its lowest 50 atoms held, in a cell of 1.69 nm² by 25 Å, with a dipole correction. Its k-mesh is 2×2 shifted for structures and 2×2 shifted for energies, which are extrapolated from a Gaussian smearing of 0.2 eV. Each energy had a search for lower electronic states. rev-vdW-DF2's also tested for a magnet, and the other methods have spin only where it found one. In a bond or a structure the slab's atoms are marked (s) and the layer's (l), and z is from the slab's highest atom under the layer alone. Atoms count as bonded within 1.22 times the sum of their covalent radii plus 0.1 Å, and hollows of different stacking aren't told apart. Wavenumbers are with the slab held still, so by the reduced mass the stretch of a bond to one of its atoms is too low, by up to about half where that atom is much the lighter. The layer is held still too, so the stretch of a heavy atom's bond to one of its light atoms can be several times too low. The layer's copies are spectators, and whatever the equation names is added to them. Every structure has that same count, which stay whole on the slab but are arranged anew, and its energy is taken against the layer alone, as its own search arranged it, which needn't be the lowest way. What is added can squeeze the spectators into the rest of a small cell, which can cost more than on a wide face at this coverage. Only a metal atom that is added, bare or in a complex, may bond to spectators, and not if one of its ligands is their like. Any other bond to one counts as another species, and so as another step. Whether such a layer would form, or last at a process's temperature, isn't tested here.", "the_layer_alone_in_rev-vdW-DF2": {"copies_by_their_bonds": {"C to 1 Ru (×3); C to 2 Ru (×2)": 1, "C to 1 Ru (×2); C to 2 Ru (×3)": 1}}, "known_errors": ["Against 9 binding energies of H, O and small molecules on Ru, Rh and Ir, derived from measurements, the mean absolute error was 0.33 eV (29% of the mean size) in rev-vdW-DF2, 0.49 (43%) in r²SCAN+rVV10, 0.33 (29%) in optB88-vdW and 0.29 (25%) in RPBE. In rev-vdW-DF2, all of them were too strong. RPBE's error is mostly that of NH₃ and two alkanes, which it binds too weakly or not at all. In rev-vdW-DF2, 7 differences between them of over 0.2 eV (0.61 on average) were 25% off, and 100% had the right sign. So rev-vdW-DF2 missed our pass mark (0.2 eV and 25%, with differences under 50% off and 85% right in sign). Trends between faces are barely tested. No measured case had a halogen, a precursor or a large ligand, or was on Mo or a compound.", "In all 26 whole reactions that were checked against tabulated enthalpies (of metal halides, carbonyls and RuO₄), all four methods put the way from the gaseous precursor to the film too far uphill, by a mean 1.6 to 1.9 eV a molecule (47% to 57% of the mean size). Their spread doesn't show this error, and how it's shared among the steps is unknown.", "That check is of clean faces. Among spectators only two values were checked, water's binding among O on Ru and CO's barrier to burning among O on Rh (with 0.44 of a layer, against the measured 0.5), and the mean absolute error was 0.18 eV (20% of the mean size) in rev-vdW-DF2, 0.33 (37%) in r²SCAN+rVV10, 0.18 (21%) in optB88-vdW and 0.27 (30%) in RPBE. These are too few for a pass.", "A lower arrangement may exist. A fragment that is no step's reactant has seldom had such a start.", "Of 161 random states and tops on covered faces, a search twice as long from another seed found one lower by over 0.1 eV for 29 (18%), by 1.12 eV at most, and only a higher one for 25. It found one for 1 of the 2 that had none.", "In 14 random cases with no spin in the narrower cells, VASP's r²SCAN+rVV10 gave the saddles' heights over their two ends within 0.008 eV of this program's on average (1.0% of their mean size), and 0.04 eV at worst."], "search": "The learned potential PET-MAD relaxed 56 starts, and then 32 changes to the lowest. The starts brought the free molecule down onto the layer or into a hole in it, or took its poses from the clean face, so a lower form may lie behind a barrier. One more had DFT's state on the clean face, held while the spectators settled. Another learned potential relaxed the lowest again. DFT relaxed 6 of the proposed structures. The given state is from one that was taken from the path of a step.", "reaction": "Ru(EtCp)(dmpd)(g) → Ru(EtCp)(dmpd)*", "its_energy_eV": {"covered": {"rev-vdW-DF2": -2.17, "r²SCAN+rVV10": -2.69, "optB88-vdW": -2.13, "RPBE": 1.9, "range": "4.59 eV, 207% of their mean size (0.56 eV without RPBE)", "signs": "differ, but only by RPBE's"}, "clean": {"r²SCAN+rVV10": -4.7, "optB88-vdW": -4.17, "RPBE": -1.54}}, "rise_from_the_clean_face_eV": {"r²SCAN+rVV10": 2.01, "optB88-vdW": 2.05, "RPBE": 3.44, "signs": "agree"}, "entrance": "PET-MAD pressed the molecule through the layer onto the slab and lifted it off in several ways, and DFT relaxed only the highest point of the lowest one or two, with the height of its centre held and springs that keep its bonds from stretching far, which can raise it. A point whose layer then moved by over 0.8 Å is passed over, so the easiest way in may be lower. It lay 2.8 Å from the slab, and at -0.76 eV against the free molecule in rev-vdW-DF2. So no clear barrier over the gas was seen, but the potential may hide one further in. The layer moved by up to 0.4 Å in that relaxation, so a point further in may lie higher.", "in_rev-vdW-DF2": {"bonded": "Ru to 5 Ru; C to 1 Ru (×6); H to 1 Ru", "bonded_on_the_clean_face": "Ru to 3 Ru; C to 1 Ru (×4)", "bonds_to_the_slab_Å": {"Ru1–Ru(s)": [2.52, 2.68, 2.83, 3.0, 3.06], "C2–Ru(s)": [2.23], "C5–Ru(s)": [2.2], "C10–Ru(s)": [2.33], "C12–Ru(s)": [2.13], "C13–Ru(s)": [2.37], "H14–Ru(s)": [1.91], "C34–Ru(s)": [2.43]}, "own_bonds_Å": {"C2–C5": 1.43, "C5–C6": 1.51, "C5–C10": 1.45, "C10–C12": 1.44, "Ru1–C13": 2.17, "C12–C13": 1.51, "C13–H14": 1.17, "C12–C16": 1.51, "C20–C24": 1.53, "Ru1–C27": 2.38, "C24–C27": 1.5, "Ru1–C28": 2.32, "C27–C28": 1.41, "Ru1–C30": 2.19, "C28–C30": 1.44, "Ru1–C32": 2.19, "C30–C32": 1.42, "Ru1–C34": 2.27, "C27–C34": 1.45, "C32–C34": 1.44}, "bader_charge_e": -0.54, "bader_charges_e": {"Ru1": 0.38, "C2": -0.15, "C5": -0.08, "C6": 0.03, "C10": -0.12, "C12": -0.09, "C13": -0.22, "C16": 0.02, "C20": 0.03, "C24": 0.05, "C27": -0.07, "C28": -0.09, "C30": -0.1, "C32": -0.1, "C34": -0.23}, "work_function_eV": {"the_layer_alone": 4.01, "with_it": 3.49}, "wavenumbers_cm-1": "59 62 75 86 97 104 110 131 145 147 157 169 180 188 205 229 240 287 295 317 324 333 342 346 374 406 419 456 520 548 562 568 591 611 702 728 746 755 771 780 806 830 834 849 861 864 900 931 951 966 976 982 1001 1004 1008 1040 1048 1051 1060 1128 1143 1153 1209 1219 1229 1280 1290 1326 1339 1348 1349 1351 1359 1366 1395 1405 1407 1420 1428 1436 1442 1445 1449 1461 1462 2254 2632 2869 2876 2878 2903 2913 2939 2945 2981 2988 3002 3007 3008 3022 3040 3074 3113 3116 3129", "to_the_nearest_spectators_Å": ["H35–C(l) 2.48", "C32–H(l) 2.52"], "structure_Å": "Ru1 0.00 0.00 0.95; C2 0.61 5.62 1.80; H3 1.70 5.55 1.77; H4 0.25 6.58 2.17; C5 -0.20 4.48 2.06; C6 -1.54 4.66 2.74; H7 -2.30 4.00 2.30; H8 -1.46 4.42 3.82; H9 -1.91 5.69 2.64; C10 0.26 3.11 1.92; H11 -0.54 2.38 2.09; C12 1.58 2.55 1.83; C13 1.68 1.04 1.85; H14 2.75 0.79 1.47; H15 1.76 0.62 2.87; C16 2.84 3.27 2.25; H17 2.86 3.45 3.34; H18 3.00 4.23 1.73; H19 3.72 2.65 1.99; C20 -3.20 1.50 4.05; H21 -3.48 0.62 4.65; H22 -2.33 1.98 4.52; H23 -4.03 2.22 4.09; C24 -2.92 1.10 2.60; H25 -3.83 0.71 2.11; H26 -2.67 2.00 2.00; C27 -1.84 0.08 2.45; C28 -0.63 -0.02 3.18; H29 -0.28 0.70 3.91; C30 0.08 -1.21 2.78; H31 1.03 -1.57 3.18; C32 -0.72 -1.88 1.81; H33 -0.50 -2.86 1.37; C34 -1.89 -1.08 1.58; H35 -2.87 -1.45 1.18; Ru(s) -1.05 1.31 -1.53; Ru(s) 0.26 -1.08 -1.49; Ru(s) -2.34 -0.93 -0.80; Ru(s) 0.93 2.41 -0.20; Ru(s) 2.24 0.03 -0.21; Ru(s) -0.24 4.85 -0.11; C(l) -5.14 -2.34 1.61; H(l) -1.09 -3.88 3.30"}, "run_times": ["a search for a fragment's layers with the learned potential PET-MAD (190 atoms): 2,740 s on 16 vCPUs (AMD EPYC).", "anneals by molecular dynamics, and relaxations with a learned potential, and not DFT (136 atoms): 121 s on one shared H100.", "relaxations with a learned potential, and not DFT, 2 runs (136 to 171 atoms): 2 to 3 s each on one shared H100.", "rev-vdW-DF2 relaxation of a slab in our DFT code, 10 runs (136 to 171 atoms): 371 to 3,378 s each on 16 vCPUs (AMD EPYC, Intel Xeon).", "rev-vdW-DF2 single point on a slab in our DFT code, with a search for lower electronic states, 6 runs (136 to 171 atoms): 121 to 1,874 s each on 16 vCPUs (AMD EPYC, Intel Xeon).", "a search for a fragment's poses with the learned potential PET-MAD (135 atoms): 2,777 s on 16 vCPUs (AMD EPYC).", "a search for a fragment's poses among spectators with the learned potential PET-MAD (171 atoms): 3,809 s on 16 vCPUs (Intel Xeon).", "a search for spectators' places around a held fragment with the learned potential PET-MAD (171 atoms): 282 s on 16 vCPUs (AMD EPYC).", "r²SCAN+rVV10 single point on a slab in our DFT code, with a search for lower electronic states, 4 runs (136 to 171 atoms): 408 to 850 s each on 16 vCPUs (AMD EPYC, Intel Xeon).", "optB88-vdW single point on a slab in our DFT code, with a search for lower electronic states, 4 runs (136 to 171 atoms): 75 to 396 s each on 16 vCPUs (AMD EPYC, Intel Xeon).", "RPBE single point on a slab in our DFT code, with a search for lower electronic states, 4 runs (136 to 171 atoms): 82 to 255 s each on 16 vCPUs (AMD EPYC, Intel Xeon).", "rev-vdW-DF2 force constants of an adsorbate by finite differences in our DFT code, 6 runs (171 atoms): 1,368 to 2,553 s each on 16 vCPUs (AMD EPYC, Intel Xeon).", "rev-vdW-DF2 relaxation with a molecule's height held in our DFT code, with the learned potential PET-MAD choosing the steps, 2 runs (171 atoms): 351 to 1,726 s each on 16 vCPUs (AMD EPYC, Intel Xeon)."]}